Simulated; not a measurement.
{"formula": "PbCrNbO6", "space_group": "P-31c", "property": "relaxed structure and formation energy", "method": {"name": "r²SCAN+U (U = 1 eV on Cr)", "program": "dft", "known_error": "On oxides and halides with a U in our tests, it missed measured formation enthalpies by 0.03 eV per atom and volumes by 1% on average. Its competing phases and elements may have used any of our builds. Put on one zero, their energies agreed within 0.13 meV per atom in nine of ten, but about one magnetic run in fifty ended in another state."}, "notes": ["A learned potential took the relaxation's first steps, and DFT finished it. No distortion of lower symmetry was looked for, except any that an order of spins or orbitals brings, so the crystal may be unstable against one.", "The values with spin–orbit coupling rest on a further run, with no atom moved and the spins started along c. All the others leave it out. In our tests on four compounds of Pb, formation energies lay 0.12 eV per atom below measured enthalpies on average without the coupling, and 0.03 below with it.", "The hull is built from a list of measured and predicted phases of these elements, in the same method. Most of those were relaxed by a learned potential and then loosely by DFT, which in a few left the potential's cell as it was.", "The energies of the metals with a U, and of O₂, F₂ and Cl₂, each have a shift that is fitted to measured formation enthalpies.", "The formation energy is relative to fcc Pb, Cr's fitted energy, bcc Nb and O₂'s fitted energy.", "Our list of phases has no other structure of this formula, so none was compared.", "Its gap is called direct or indirect in the zone of the magnetic cell, which is twice as large as the crystal's primitive cell and folds its bands.", "In our tests on oxides, the gap in r²SCAN with a U missed measured ones by 0.5 eV on average, and was about as often too wide as too narrow.", "r²SCAN+U can choose the wrong magnetic order, or give one to a crystal that really has none."], "structure": {"cell": {"a": 5.132, "c": 9.295}, "sites": [["Pb", "2b", 0, 0, 0], ["Cr", "2c", "1/3", "2/3", 0.25], ["Nb", "2d", "2/3", "1/3", 0.25], ["O", "12i", -0.0007, 0.3523, 0.6346]], "relaxed_in": "r²SCAN+U (U = 1 eV on Cr)", "before_relaxation": {"source": "a calculated one from the Alexandria database", "space_group": "P-31c", "cell": {"a": 5.225, "c": 9.411}, "sites": [["Pb", "2b", 0, 0, 0], ["Cr", "2c", "1/3", "2/3", 0.25], ["Nb", "2d", "2/3", "1/3", 0.25], ["O", "12i", 0.0006, 0.3525, 0.6344]]}}, "values": {"formation_energy_eV_per_atom": -2.164, "energy_above_hull_meV_per_atom": 103, "band_gap_eV": 1.03, "gap_is_direct": false, "least_direct_gap_eV": 1.07, "density_g_per_cm3": 7.02, "volume_Å3_per_atom": 11.78, "magnetic_order": "antiferromagnetic", "kind_of_order_is_decided_in_this_method": true, "net_moment_μB_per_formula_unit": 0.0, "formation_energy_with_spin_orbit_eV_per_atom": -2.133, "band_gap_with_spin_orbit_eV": 1.05, "dimensions_of_bonding": 3, "is_polar": false, "nearest_neighbours_Å": {"Cr–O": 1.98, "Nb–O": 1.98, "Pb–O": 2.2}, "neighbours": {"Pb": "6 O at 2.20 Å [PbO₆ octahedron]", "Cr": "6 O at 1.98 Å [CrO₆ octahedron, angles 83 to 93°]", "Nb": "6 O at 1.98 Å [NbO₆ octahedron, angles 83 to 93°]", "O": "1 Cr at 1.98 Å, 1 Nb at 1.98 Å and 1 Pb at 2.20 Å"}, "shortest_distances_of_other_pairs_Å": {"Cr–Nb": 2.96, "Pb–Cr": 3.77, "Pb–Nb": 3.77}, "lowest_mixture_of_other_formulas": [{"formula": "PbCrO4", "space_group": "P2_1/c", "share_of_atoms": 0.444, "formation_energy_eV_per_atom": -1.692, "structure_is_from": "the Materials Project"}, {"formula": "PbNb2O6", "space_group": "C2/c", "share_of_atoms": 0.333, "formation_energy_eV_per_atom": -2.706, "structure_is_by_analogy": true}, {"formula": "CrNbO4", "space_group": "C2/m", "share_of_atoms": 0.222, "formation_energy_eV_per_atom": -2.755, "structure_is_from": "Alexandria"}], "energy_above_that_mixture_meV_per_atom": 103}, "notes_on_the_results": {"notes": ["Through its 6 O, Pb shares corners with 6 Cr and 6 Nb. Through its 6 O, Cr shares edges with 3 Nb, and corners with 6 Pb. Through its 6 O, Nb shares edges with 3 Cr, and corners with 6 Pb.", "Occupations of the d shells' natural orbitals, out of 1 for each spin, with U = 1 eV on Cr: Cr, majority 0.96, 0.95 × 2, 0.31 × 2 and minority 0.25 × 2, 0.10 × 3."]}, "run_times": {"relaxation_and_ground_state": ["The learned potential PET-OMat, first guess at the structure, which DFT may not use (18 atoms): 13 s on 4 vCPUs (AMD EPYC).", "r²SCAN+U single point, 5 runs (18 atoms): from 6 s (48 k-points, spin-polarised) to 14 s (144 k-points, spin-polarised, light settings) on 4 vCPUs (AMD EPYC), summing to 42 s.", "r²SCAN+U single point, 6 runs (spin-polarised): from 7 s (18 atoms, 256 k-points) to 35 s (36 atoms, 72 k-points, light settings) on 16 vCPUs, summing to 2.5 min.", "r²SCAN+U search for the lowest filling of the orbitals (18 atoms, 18 k-points, spin-polarised, light settings): 12 s on 4 vCPUs (AMD EPYC).", "r²SCAN+U relaxation, 2 runs (spin-polarised): 9 s (18 atoms, 108 k-points, 6 steps) and 10 s (36 atoms, 24 k-points, 4 steps) on 16 vCPUs (AMD EPYC).", "r²SCAN+U single point with band energies, 4 runs (36 atoms, spin-polarised): from 34 s (16 k-points, bands at 15 k-points) to 93 s (128 k-points, bands at 40 k-points) on 16 vCPUs, summing to 3.3 min.", "r²SCAN+U+SOC single point with band energies (36 atoms, 16 k-points, bands at 15 k-points): 65 s on 16 vCPUs (Intel Xeon).", "Together these used 2.0 vCPU-hours."]}}